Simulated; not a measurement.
{"formula": "HfTiN2", "space_group": "R-3m", "property": "Bader charges", "method": {"name": "r²SCAN, with Bader's analysis of the density", "program": "our DFT code", "known_error": "In our tests on over 100 crystals, our DFT code's and VASP's mean charges of an element differed by 0.01 e in the median, and by about 0.3 e at most, in perchlorates, where our DFT code's match a calculation with all the electrons."}, "notes": ["A Bader charge is not an oxidation state: in a salt it's usually smaller, and in an alloy it also counts how the atoms share the space.", "Our own script averages the atoms' charges, and gives any maximum of the density on a bond between two like atoms of a non-metal or metalloid to those atoms.", "Electrons between the atoms, as in an electride, count as an atom's unless the density has a maximum there.", "The values leave out spin–orbit coupling."], "values": {"mean_charges_e": {"Hf": 2.1, "Ti": 1.77, "N": -1.94}, "mean_basin_volumes_Å3": {"Hf": 10.5, "Ti": 8.3, "N": 11.8}}, "structure": {"cell": {"a": 3.119, "c": 15.106}, "sites": [["Hf", "3a", 0, 0, 0], ["Ti", "3b", 0, 0, 0.5], ["N", "6c", 0, 0, 0.2474]], "relaxed_in": "r²SCAN", "starting_structure": "a calculated one from the Materials Project"}, "ground_state": {"method": "r²SCAN", "program": "our DFT code", "energy_above_hull_meV_per_atom": 41, "magnetic_order": "none"}, "run_times": {"this_property": ["Our DFT code, r²SCAN single point with Bader charges (4 atoms, 5,324 k-points): 10 s on 4 vCPUs (AMD EPYC)."]}}